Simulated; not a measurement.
{"formula": "RbAuTe2", "space_group": "P4/mbm", "property": "band gap", "method": {"name": "HSE06, without phonons or spin–orbit coupling, but for the values that name the coupling", "program": "dft", "known_error": "In our tests on 150 semiconductors to which it gave 1 to 4 eV, HSE06 missed the measured gap by 0.3 eV on average, and was up to about 1 eV too narrow in ionic ones."}, "notes": ["HSE06's band edges were sought on its k-mesh, at points where the ground state's bands lie at or near their edges, and where its own levels pointed to a narrower gap. So a place that symmetry doesn't fix is usually taken from those bands, and is only rough.", "The change that spin–orbit coupling makes to the gap is from HSE06 made self-consistent with it.", "In our tests on 16 gaps under 4 eV, HSE06 with the coupling was 0.2 eV narrower than measured on average, and it can be 1 eV narrower in an ionic crystal.", "Coordinates of k are in the reciprocal axes of the conventional cell."], "structure": {"cell": {"a": 8.331, "c": 4.004}, "sites": [["Rb", "2a", 0, 0, 0], ["Au", "2d", 0, 0.5, 0], ["Te", "4h", 0.1499, 0.6499, 0.5]], "relaxed_in": "r²SCAN+rVV10", "starting_structure": "a calculated one from the Alexandria database"}, "values": {"band_gap_eV": 1.28, "gap_type": "indirect", "valence_top_at": "Γ", "conduction_bottom_at": "near k = (0.47, 0.47, 0.21)", "least_direct_gap_eV": 1.71, "least_direct_gap_at": "near k = (0.18, 0, 0.21)", "band_gap_with_spin_orbit_eV": 1.03, "least_direct_gap_with_spin_orbit_eV": 1.57}, "ground_state": {"method": "r²SCAN+rVV10", "program": "dft", "energy_above_hull_meV_per_atom": 0, "band_gap_eV": 0.96, "band_gap_with_spin_orbit_eV": 0.8, "magnetic_order": "none"}, "run_times": {"this_property": ["HSE06 single point with band energies, 2 runs (8 atoms): 8 s (12 k-points, bands at 3 k-points) and 21 s (64 k-points, bands at 2 k-points) on 16 vCPUs (Intel Xeon).", "HSE06+SOC single point with band energies (8 atoms, 12 k-points, bands at 3 k-points): 2.0 min on 16 vCPUs (Intel Xeon).", "Together these used 39 vCPU-minutes."]}}